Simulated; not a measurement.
{"formula": "Ru0.75Ni0.25Si", "space_group": "P2_13", "property": "random alloy", "of": {"alloy": "Ru1-xNixSi", "x": 0.25}, "method": {"name": "r²SCAN on a special quasirandom cell of 64 atoms, at 0 K and without the entropy of mixing", "program": "The DFT code, and icet 4.0 for the arrangement", "known_error": "We have no test on such alloys, and in our tests on six alloys of two metals, the mixing energy missed the measured or fitted one by 17 meV per atom on average, and by 48 in Cu–Au."}, "notes": ["Neither end member was found to have moments, and the cell was calculated without spin.", "The distances are means over each shared site's 13 nearest atoms.", "The formation energy is relative to hcp Ru, ferromagnetic fcc Ni and diamond Si.", "Our list of phases has no other structure of this formula, so none was compared."], "caution": "Some of these results are doubtful; see the notes after them.", "structure": {"cell": {"a": 4.646}, "sites": [[{"Ru": 0.75, "Ni": 0.25}, "4a", 0.1136, 0.1136, 0.1136], ["Si", "4a", 0.41, 0.41, 0.41]], "relaxed_in": "r²SCAN", "starting_structure": "one between the relaxed RuSi and NiSi, both begun in the structure of RuSi, which is a calculated one from the Materials Project"}, "values": {"mixing_energy_meV_per_atom": -16.8, "interaction_parameter_eV_per_shared_site": -0.179, "formation_energy_eV_per_atom": -0.603, "density_g_per_cm3": 7.85, "volume_Å3_per_atom": 12.54, "volume_above_vegards_law_percent": 0.1, "mean_nearest_neighbour_distances_Å": {"Ru–Ru": 2.87, "Ru–Ni": 2.83, "Ru–Si": 2.5, "Ni–Ni": 2.78, "Ni–Si": 2.47}}, "ground_state": {"method": "r²SCAN", "program": "dft", "energy_above_hull_meV_per_atom": 22}, "notes_on_the_results": {"notes": ["The cell has no gap in r²SCAN, so HSE06 wasn't run.", "Among measured and predicted phases the hull is of RuSi (P2_13) and NiRuSi2 (P2_1), and lies 39 meV per atom below the end members in this structure, from which the mixing energy is taken.", "The mixing energy takes the end members on the cell's own k-points, and would be −16.8 meV per atom with them on their usual meshes. In our tests on small cells of metals, the k-points left errors of up to 4 meV per atom in the mixing energy.", "The structure is the supercell's average, in RuSi's symmetry, and the atoms lie up to 0.13 Å from its sites. A learned potential took the relaxation's first steps, and DFT finished it."]}, "run_times": {"this_property": ["r²SCAN single point, 10 runs (8 atoms): from 2 s (108 k-points, light settings) to 29 s (432 k-points, spin-polarised, light settings) on 4 vCPUs (AMD EPYC), summing to 1.8 min.", "r²SCAN single point, 3 runs: from 25 s (8 atoms, 1,200 k-points) to 18 min (64 atoms, 150 k-points) on 16 vCPUs (AMD EPYC), summing to 19 min.", "r²SCAN relaxation, 3 runs (8 atoms): from 12 s (250 k-points, 4 steps) to 37 s (432 k-points, 5 steps) on 4 vCPUs (AMD EPYC), summing to 73 s.", "r²SCAN relaxation (64 atoms, 4×4×4 k-mesh, 7 steps): 24 min on 16 vCPUs (AMD EPYC).", "r²SCAN single point with band energies, 3 runs (8 atoms): from 7 s (250 k-points, bands at 42 k-points) to 29 s (500 k-points, bands at 162 k-points) on 4 vCPUs (AMD EPYC), summing to 45 s.", "The learned potential PET-OMat, first guess at the structure, which DFT may not use (8 atoms): 11 s on 4 vCPUs (AMD EPYC).", "The learned potential PET-MAD, relaxations of the shaken end members, with the choice of their supercell (64 atoms): 66 s on 4 vCPUs (AMD EPYC).", "icet and the learned potential PET-MAD, search for a special quasirandom structure, and its relaxation to start DFT from (64 atoms): 45 s on 4 vCPUs (AMD EPYC).", "Together these used 12 vCPU-hours.", "Its runs, timed or not, include those on its pure end members."]}}